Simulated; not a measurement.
{"formula": "C6H7NO3S", "space_group": "P2_1/c", "property": "orbital make-up of the electronic states", "method": {"name": "r²SCAN+rVV10, with Löwdin's projections of the states", "program": "our DFT code", "known_error": "In our tests on 61 crystals, our DFT code and VASP agreed within 0.05 eV on a centre and 1 point on a share nine times in ten, but another choice of orbitals often changes a share by 10 to 60% of itself, and typically moves a centre by 0.1 eV, or by 0.3 for an early metal's d and 0.7 for a metal's p."}, "notes": ["Our DFT code projects the states on free atoms' orbitals, made orthogonal by Löwdin's method, and our own script averages over energy, so counts and shares are approximate.", "A shell's centre is the mean energy of the middle 80% of its filled states, over all its element's atoms, and its marks are the means around their 10% and 90% points. Its count includes its share of the bonds, so a formally empty shell has one too.", "What a shell has below the lowest energy that is counted, as in the 2s bands of N, O and F, is left out, so its count can be short.", "Energies are from the valence-band top, and states are counted down to −12 eV. A shell may have gaps between its marks, so its centre is a mean and needn't be a level. Weight in a distant band can pull a mark far out, and the centre too.", "The shares of the highest filled and the lowest empty state are means over any states that are degenerate with them. Those within 0.3 eV can differ, since a flatter band nearby can outweigh that state.", "The rest of the states lies in shells that aren't named, such as most elements' outer s, or in no orbital, as between the atoms.", "The remaining notes are on the crystal's structure and ground state.", "In a crystal of molecules, the gap in r²SCAN+rVV10 was typically 35 to 45% narrower than by G₀W₀ in our tests."], "values": {"filled_shells": {"C 2p": {"electrons_per_atom": 2.9, "centre_eV": -4.22, "lower_mark_eV": -9.2, "upper_mark_eV": -0.5}, "H 1s": {"electrons_per_atom": 0.6, "centre_eV": -6.09, "lower_mark_eV": -9.4, "upper_mark_eV": -2.7}, "O 2p": {"electrons_per_atom": 4.9, "centre_eV": -2.64, "lower_mark_eV": -6.5, "upper_mark_eV": -0.5}, "N 2p": {"electrons_per_atom": 4.0, "centre_eV": -7.28, "lower_mark_eV": -9.3, "upper_mark_eV": -4.1}, "S 3p": {"electrons_per_atom": 1.5, "centre_eV": -6.29, "lower_mark_eV": -10.0, "upper_mark_eV": -3.8}}, "shares_within_0.3_eV_of_the_valence_band_top_percent": {"C 2p": 75, "O 2p": 22, "N 2p": 1, "H 1s": 1, "the rest": 1}, "shares_within_0.3_eV_of_the_conduction_band_bottom_percent": {"C 2p": 85, "O 2p": 4, "H 1s": 2, "S 3p": 2, "the rest": 6}, "shares_of_the_highest_filled_state_percent": {"C 2p": 75, "O 2p": 21, "N 2p": 3, "H 1s": 1, "the rest": 1}, "shares_of_the_lowest_empty_state_percent": {"C 2p": 85, "O 2p": 4, "H 1s": 2, "S 3p": 2, "the rest": 6}}, "structure": {"cell": {"a": 5.726, "b": 7.367, "c": 15.695, "beta": 95.15}, "sites": [["C", "4e", 0.0934, 0.2029, 0.4487], ["C", "4e", 0.1116, 0.2292, 0.6014], ["C", "4e", 0.1082, 0.6918, 0.403], ["C", "4e", 0.1288, 0.7186, 0.5561], ["C", "4e", 0.2136, 0.1755, 0.5285], ["C", "4e", 0.2292, 0.6665, 0.4826], ["H", "4e", 0.127, 0.2078, 0.7322], ["H", "4e", 0.1739, 0.1648, 0.3914], ["H", "4e", 0.1829, 0.6471, 0.3457], ["H", "4e", 0.3295, 0.0844, 0.6886], ["H", "4e", 0.3584, 0.1849, 0.1957], ["H", "4e", 0.3858, 0.1133, 0.5342], ["H", "4e", 0.4001, 0.6036, 0.4869], ["O", "4e", 0.1225, 0.6407, 0.7172], ["O", "4e", 0.4135, 0.6399, 0.1766], ["O", "4e", 0.4595, 0.5413, 0.6457], ["N", "4e", 0.2421, 0.2084, 0.6849], ["S", "4e", 0.2924, 0.6872, 0.6564]], "relaxed_in": "r²SCAN+rVV10", "starting_structure": "a measured one from the Crystallography Open Database"}, "ground_state": {"method": "r²SCAN+rVV10", "program": "our DFT code", "energy_above_hull_meV_per_atom": 181, "magnetic_order": "none"}, "run_times": {"this_property": ["Our DFT code, r²SCAN+rVV10 single point with density of states (72 atoms, 60 k-points, 320-point k-mesh for the density of states): 71 s on 16 vCPUs (AMD EPYC)."]}}